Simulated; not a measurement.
{"formula": "CuInS2", "space_group": "I-42d", "property": "the electronic and static permittivities, Born charges and optical vibrations at Γ", "method": {"name": "the dielectric response, starting from the crystal as relaxed in r²SCAN+rVV10", "program": "our DFT code", "run_in": "r²SCAN+rVV10", "as_run": ["Our DFT code calculated the response to a field by perturbation theory in r²SCAN, and the vibrations at Γ from displacements in r²SCAN+rVV10, for the relaxed crystal."], "by_quantity": ["birefringence: r²SCAN, of the electrons alone, at long wavelengths; in size", "electronic permittivity: r²SCAN", "refractive index: r²SCAN, of the electrons alone, at long wavelengths"], "in_general": "Perturbation theory gives the electronic permittivity and, except in most magnets, the Born charges. Where it can't take the ground state's functional, another stands in. Harmonic vibrations give the ions' part. Against measurements, r²SCAN's electronic permittivity was typically 5% off (HSE06's 2%), at worst 31% high or 66% low, and the top frequency 3%. Across 120 crystals, r²SCAN's static permittivity was typically 4% off below 20, and 21% above. Our DFT code gives the electrons' response and force constants. A repeat uses VASP. Our own scripts take slopes where runs give only forces or Berry phases, impose symmetry and sum rules, find the modes, and apply Gonze and Lee's formulas.", "caveats": ["In our tests r²SCAN's ε∞ was 7% above measurement in GaAs, but 29% in Cu₂O, whose band edge has d states."]}, "notes": ["Our DFT code calculated the response to a field by perturbation theory in r²SCAN, and the vibrations at Γ from displacements in r²SCAN+rVV10, for the relaxed crystal."], "caution": "Some of these results are doubtful; see the notes after them.", "structure": {"cell": {"a": 5.495, "c": 11.094}, "sites": [["Cu", "4a", 0, 0, 0], ["In", "4b", 0, 0, 0.5], ["S", "8d", 0.2209, 0.25, 0.125]], "relaxed_in": "r²SCAN+rVV10", "starting_structure": "a measured one from the Crystallography Open Database"}, "values": {"electronic_permittivity": "9.06 (in r²SCAN)", "static_permittivity": 11.9, "refractive_index": "3.01 (in r²SCAN)", "birefringence": "0.047 (in r²SCAN)", "lowest_optical_vibration_at_Γ_in_cm⁻¹": 70, "highest_vibration_at_Γ_without_the_longitudinal_shift_in_cm⁻¹": 326, "highest_vibration_at_Γ_with_the_longitudinal_shift_in_cm⁻¹": 344}, "notes_on_the_results": {"notes": ["Electronic permittivity ε∞, with the ions held: 9.16 in the plane of a and b and 8.88 along c, with a mean of 9.06. Well below the gap and above the vibrations, the mean gives a refractive index of 3.010, and the birefringence is 0.047, with the lower index for a field along c. In r²SCAN, whose gaps are usually too narrow, the least direct gap is only 0.37 eV, so the index and the figures that follow from it may be too large. In our tests r²SCAN's ε∞ was 7% above measurement in GaAs, but 29% in Cu₂O, whose band edge has d states.", "Born charges in e, as means over directions: Cu +0.85, In +2.90, S −1.87 (principal values −2.78, −1.65 and −1.19).", "Static permittivity, with the ions free and the cell held: 11.7 in the plane of a and b and 12.2 along c, with a mean of 11.9. Of the 2.79 that the ions add to the mean, 1.01 comes from the vibration at 248 cm⁻¹ (kinetic energy 77% S and 14% Cu), 0.70 from that at 239 cm⁻¹ (73% S and 20% Cu) and 0.47 from that at 299 cm⁻¹ (82% S and 15% In). The lowest vibration that adds 0.1 or more is at 79 cm⁻¹ (52% Cu, 36% In and 12% S), and adds 0.13. The polar vibrations' mean frequency, weighted by what each adds and taken over inverse squares, is 218 cm⁻¹.", "Optical vibrations at Γ, without the longitudinal shift, in cm⁻¹: 70* (×2), 79*, 86* (×2), 93, 141* (×2), 157, 239*, 248* (×2), 286, 293, 299* (×2), 316* (×2), 321, 324*, 326. Those marked * are infrared-active. The lowest one's kinetic energy is 57% Cu, 29% In and 14% S, and the highest one's 87% S and 11% In. With the field that a long polar wave brings, the highest frequency in any direction is 344 cm⁻¹."], "on_the_method": {"caveats": ["In r²SCAN, whose gaps are usually too narrow, the least direct gap is only 0.37 eV, so the index and the figures that follow from it may be too large."]}}, "run_times": {"this_calculation": ["Our DFT code, r²SCAN+rVV10 finite-difference Γ-point phonons with their ground state (8 atoms, 245 k-points): 1.9 min on 16 vCPUs (AMD EPYC).", "Our DFT code, r²SCAN DFPT permittivity and Born charges with their ground state (8 atoms, 245 k-points, 7,488-point non-uniform k-mesh for the field's response in a reduced basis): 13 min on 32 vCPUs (AMD EPYC).", "Together these used 7.6 vCPU-hours."]}}